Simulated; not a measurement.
{"formula": "Ba8IrAg2", "space_group": "C2/m", "property": "electric field gradients and quadrupole couplings", "method": {"name": "r²SCAN+rVV10", "program": "dft", "known_error": "These runs use the DFT code's usual PAW data, as the ground state did."}, "notes": ["The gradients are for atoms at rest. Vzz is the tensor's principal value of largest size. A coupling is the size of eQVzz/h, for the isotope's tabulated quadrupole moment Q (Stone, IAEA, INDC(NDS)-0833, 2021). A site's number counts its element's sites in the structure's order.", "Spin–orbit coupling is left out, which can move the gradients at and beside Ir. In our tests it moved some heavy elements' by next to nothing, and Bi's in Bi₂Se₃ by over half.", "The gradients are those of the magnetic state, whose order, uneven filling of the orbitals or slight distortion can give a site a gradient or an asymmetry that the structure's symmetry forbids. Where it makes a site's atoms differ, the largest is given. An NQR line leaves out the hyperfine field of that order, which would split it.", "The remaining notes are on the crystal's structure and ground state.", "r²SCAN+rVV10 can give a metal moments that are too large, or that the real one lacks, and can choose the wrong order."], "caution": "Some of these results are doubtful; see the notes after them.", "values": {"sites": {"Ba1": {"Vzz_1e21_V_per_m2": -2.7, "asymmetry": 0.94, "isotope": "137Ba", "quadrupole_coupling_size_MHz": 15.4, "highest_NQR_line_MHz": 8.76}, "Ba2": {"Vzz_1e21_V_per_m2": 5.25, "asymmetry": 0.24, "isotope": "137Ba", "quadrupole_coupling_size_MHz": 29.9, "highest_NQR_line_MHz": 15.1}, "Ba3": {"Vzz_1e21_V_per_m2": -3.62, "asymmetry": 0.32, "isotope": "137Ba", "quadrupole_coupling_size_MHz": 20.7, "highest_NQR_line_MHz": 10.5}, "Ir": {"Vzz_1e21_V_per_m2": -4.65, "asymmetry": 0.61, "Vzz_axis": "at 70° to its shortest bond (to Ba)", "isotope": "191Ir", "quadrupole_coupling_size_MHz": 91.8, "highest_NQR_line_MHz": 48.7}, "Ag": {"Vzz_1e21_V_per_m2": 6.72, "asymmetry": 0.03}}}, "structure": {"cell": {"a": 15.195, "b": 8.387, "c": 8.605, "beta": 90.89}, "sites": [["Ba", "4i", 0.1934, 0, 0.8984], ["Ba", "4i", 0.2953, 0, 0.4086], ["Ba", "8j", 0.0384, 0.2459, 0.2403], ["Ir", "2a", 0, 0, 0], ["Ag", "4i", 0.0918, 0, 0.5442]], "relaxed_in": "r²SCAN+rVV10", "starting_structure": "a calculated one from the Alexandria database"}, "ground_state": {"method": "r²SCAN+rVV10", "program": "dft", "energy_above_hull_meV_per_atom": 52, "magnetic_order": "ferromagnetic", "kind_of_order_is_decided_in_this_method": false}, "notes_on_the_results": {"notes": ["By Löwdin's projections in the DFT code, Ir's d orbitals hold 8.30 electrons, and dxy + dx²−y² − (dxz + dyz)/2 − dz² is 0.00, with z along the axis of Vzz. These counts move charge from anions to cations, so they compare only between sites with like neighbours, and to about 0.03 electron. A positive imbalance makes Vzz more positive, but uneven p orbitals, which aren't counted, often outweigh it.", "The gradient at Ir is less sure than the known error says.", "At Ba1, Ba2, Ba3 and Ag, a coarser mesh of k-points may change the gradient by up to a quarter, or by 0.04 × 10²¹ V/m² where it is small.", "Where the asymmetry is near 1, Vzz's sign and axis say little.", "The remaining notes are on the crystal's structure and ground state.", "The magnetic order is undecided, since no order with opposed spins was tried."]}, "run_times": {"this_property": ["r²SCAN+rVV10 single point with electric field gradients (11 atoms, 384 k-points, spin-polarised): 6.4 min on 16 vCPUs (Intel Xeon).", "r²SCAN+rVV10 single point with electric field gradients on a coarser k-mesh as a check (11 atoms, 180 k-points, spin-polarised): 2.5 min on 16 vCPUs (Intel Xeon).", "r²SCAN+rVV10 single point (11 atoms, 180 k-points, spin-polarised): 2.3 min on 16 vCPUs (AMD EPYC).", "Together these used 3.0 vCPU-hours."]}}